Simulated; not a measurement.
{"formula": "Ca2CoIrO6", "space_group": "P-1", "property": "altermagnetism and spin splitting", "method": {"name": "r²SCAN+U (U = 2.3 eV on Co)", "program": "dft", "known_error": "Its classing of a given order agreed with a second analysis for all 137 antiferromagnets in our tests, so it is as sure as the calculated order and structure."}, "notes": ["These values belong to the calculated collinear order, which may well not be the real one, and another order would have others.", "The values leave out spin–orbit coupling.", "The remaining notes are on the crystal's structure and ground state.", "The crystal's structure is within 0.1 Å of space group C2/m.", "With spin–orbit coupling a gap in r²SCAN+U is usually too narrow, so it needn't be nearer the real one than the gap without.", "The magnetic orders were compared without spin–orbit coupling, which is strong on Ir, and can change which is lowest.", "r²SCAN+U can choose the wrong magnetic order, or give one to a crystal that really has none.", "With a U, an order of the d orbitals can distort a crystal far more than it really does."], "caution": "The crystal's structure or ground state is in some doubt; see the notes after the results.", "values": {"is_altermagnet": false, "largest_spin_moment_within_a_sphere_μB": 2.57}, "structure": {"cell": {"a": 5.422, "b": 5.446, "c": 5.488, "alpha": 90.52, "beta": 119.33, "gamma": 119.76}, "sites": [["Ca", "2i", 0.4819, 0.2475, 0.7315], ["Co", "1a", 0, 0, 0], ["Ir", "1g", 0, 0.5, 0.5], ["O", "2i", 0.0086, 0.8002, 0.3152], ["O", "2i", 0.1051, 0.7426, 0.8406], ["O", "2i", 0.4862, 0.6859, 0.6819]], "relaxed_in": "r²SCAN+U (U = 2.3 eV on Co)", "starting_structure": "a calculated one from the Alexandria database"}, "ground_state": {"method": "r²SCAN+U", "program": "dft", "energy_above_hull_meV_per_atom": 33, "magnetic_order": "antiferromagnetic"}, "notes_on_the_results": {"notes": ["In the calculated order, spins are opposed in all of the Co–Ir pairs at 3.85 Å and in half at 3.88 Å. The real crystal's pattern can be another.", "It isn't an altermagnet, since a translation takes one spin's atoms to the other's, which makes the two spins' bands the same at every k-point. None of the orders that were searched is one.", "The remaining notes are on the crystal's structure and ground state.", "The crystal's relaxation began in space group C2/m with 10 atoms in the primitive cell, and didn't keep that symmetry.", "Another structure of this formula, one from the Materials Project in space group P2_1/c, lies 26 meV per atom below the crystal.", "The crystal has moments on Ir, which has no U, and in our tests on such compounds the gap in r²SCAN+U was typically a third of HSE06's."]}}